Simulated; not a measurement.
{"formula": "Ba3LaV3O12", "space_group": "Cm", "property": "relaxed structure and formation energy", "method": {"name": "r²SCAN", "program": "dft", "known_error": "On oxides and halides in our tests, it missed measured formation enthalpies by 0.07 eV per atom and volumes by 1% on average. Its competing phases and elements may have used any of our builds. Put on one zero, their energies agreed within 0.13 meV per atom in nine of ten, but about one magnetic run in fifty ended in another state."}, "notes": ["The hull is built from a list of measured and predicted phases of these elements, in the same method. Most of those were relaxed by a learned potential and then loosely by DFT, which in a few left the potential's cell as it was.", "In our tests the cohesive energies of 22 transition metals missed by 0.4 eV per atom on average, and a compound carries its elements' errors in proportion.", "A label such as Ba1 counts that element's sites, in the structure's order.", "The formation energy is relative to bcc Ba, double hcp La, bcc V and O₂ molecules.", "Our list of phases has no other structure of this formula, so none was compared.", "The relaxed crystal is itself among the listed phases, one from the Materials Project.", "In our tests on thirteen oxides of pentavalent V, the gap in r²SCAN was from 13% narrower than the measured one to 30% wider, and more often wider."], "caution": "Some of these results are doubtful; see the notes after them.", "structure": {"cell": {"a": 21.963, "b": 5.66, "c": 9.523, "beta": 93.64}, "sites": [["Ba", "2a", 0, 0, 0], ["Ba", "2a", 0.0573, 0, 0.6491], ["Ba", "2a", 0.1938, 0, 0.004], ["Ba", "2a", 0.3953, 0, 0.985], ["Ba", "2a", 0.539, 0, 0.3088], ["Ba", "2a", 0.8643, 0, 0.6476], ["La", "2a", 0.3187, 0, 0.3281], ["La", "2a", 0.6802, 0, 0.6362], ["V", "2a", 0.1414, 0, 0.3542], ["V", "2a", 0.2597, 0, 0.6536], ["V", "2a", 0.4605, 0, 0.6546], ["V", "2a", 0.5935, 0, 0.9654], ["V", "2a", 0.8002, 0, 0.0057], ["V", "2a", 0.9224, 0, 0.3119], ["O", "2a", 0.0875, 0, 0.2183], ["O", "2a", 0.189, 0, 0.7146], ["O", "2a", 0.2122, 0, 0.2906], ["O", "2a", 0.3138, 0, 0.785], ["O", "2a", 0.3987, 0, 0.529], ["O", "2a", 0.5212, 0, 0.0284], ["O", "2a", 0.5305, 0, 0.5881], ["O", "2a", 0.6436, 0, 0.1045], ["O", "2a", 0.7452, 0, 0.8655], ["O", "2a", 0.8495, 0, 0.3638], ["O", "2a", 0.8705, 0, 0.9397], ["O", "2a", 0.9701, 0, 0.4585], ["O", "4b", 0.1032, 0.2531, 0.8655], ["O", "4b", 0.129, 0.2411, 0.4594], ["O", "4b", 0.2648, 0.2487, 0.5512], ["O", "4b", 0.2972, 0.2461, 0.104], ["O", "4b", 0.436, 0.2546, 0.2129], ["O", "4b", 0.4569, 0.2408, 0.7615]], "relaxed_in": "r²SCAN", "before_relaxation": {"source": "a calculated one from the Materials Project", "space_group": "Cm", "cell": {"a": 22.201, "b": 5.766, "c": 9.699, "beta": 94.39}, "sites": [["Ba", "2a", 0, 0, 0], ["Ba", "2a", 0.0584, 0, 0.6518], ["Ba", "2a", 0.1918, 0, 0.0034], ["Ba", "2a", 0.3943, 0, 0.9838], ["Ba", "2a", 0.5339, 0, 0.3145], ["Ba", "2a", 0.8631, 0, 0.6496], ["La", "2a", 0.3181, 0, 0.3218], ["La", "2a", 0.6807, 0, 0.6239], ["V", "2a", 0.1409, 0, 0.3519], ["V", "2a", 0.258, 0, 0.6513], ["V", "2a", 0.4617, 0, 0.6547], ["V", "2a", 0.5925, 0, 0.9705], ["V", "2a", 0.7985, 0, 0.0045], ["V", "2a", 0.9217, 0, 0.3111], ["O", "2a", 0.0868, 0, 0.215], ["O", "2a", 0.1872, 0, 0.7136], ["O", "2a", 0.2127, 0, 0.2901], ["O", "2a", 0.314, 0, 0.7807], ["O", "2a", 0.4019, 0, 0.5214], ["O", "2a", 0.52, 0, 0.0352], ["O", "2a", 0.5337, 0, 0.5955], ["O", "2a", 0.6452, 0, 0.1067], ["O", "2a", 0.7439, 0, 0.8616], ["O", "2a", 0.8496, 0, 0.3698], ["O", "2a", 0.8693, 0, 0.9393], ["O", "2a", 0.9749, 0, 0.45], ["O", "4b", 0.1003, 0.2497, 0.8721], ["O", "4b", 0.1282, 0.2417, 0.4569], ["O", "4b", 0.2627, 0.2508, 0.5499], ["O", "4b", 0.296, 0.2449, 0.1035], ["O", "4b", 0.4327, 0.2532, 0.2112], ["O", "4b", 0.4565, 0.2417, 0.7608]]}}, "values": {"formation_energy_eV_per_atom": -3.141, "energy_above_hull_meV_per_atom": 49, "cohesive_energy_eV_per_atom": 6.2, "band_gap_eV": 3.78, "density_g_per_cm3": 5.04, "volume_Å3_per_atom": 15.54, "magnetic_order": "none", "dimensions_of_bonding": 3, "is_polar": true, "nearest_neighbours_Å": {"V–O": 1.67, "La–O": 2.34, "Ba–O": 2.53}, "neighbours": {"Ba1": "10 O at 2.74 to 3.03 Å", "Ba2 and Ba4": "10 O at 2.53 to 2.94 Å", "Ba3": "12 O (6 at 2.72 to 2.78 and 6 at 3.20 to 3.46 Å)", "Ba5": "9 O at 2.67 to 3.16 Å [2 more O at 3.55 Å]", "Ba6": "12 O at 2.68 to 3.44 Å [distorted BaO₁₂ icosahedron]", "La1": "10 O at 2.34 to 3.21 Å", "La2": "10 O (5 at 2.45 to 2.53 and 5 at 2.93 to 3.29 Å)", "V1, V2, V3, V4, V5 and V6": "4 O at 1.67 to 1.75 Å [VO₄ tetrahedron, angles 105 to 115°]", "O1 and O4": "1 V at 1.67 to 1.70 Å and 4 Ba (1 at 2.53 to 2.74 and 3 at 3.16 to 3.46 Å)", "O2": "1 V at 1.69 Å, 2 Ba at 2.75 and 2.92 Å and 2 La at 2.93 Å", "O3": "1 V at 1.70 Å, 1 La at 2.34 Å and 1 Ba at 2.73 Å", "O5": "1 V at 1.75 Å, 1 La at 2.51 Å and 2 Ba at 3.16 Å", "O6, O11 and O18": "1 V at 1.70 to 1.73 Å and 4 Ba at 2.67 to 2.93 Å", "O7, O13 and O17": "1 V at 1.70 to 1.72 Å, 3 Ba at 2.65 to 3.03 Å and 1 La at 3.17 to 3.29 Å", "O8": "1 V at 1.67 Å and 3 Ba (1 at 3.10 and 2 at 3.21 Å)", "O9": "1 V at 1.74 Å, 1 La at 2.53 Å and 3 Ba (2 at 3.35 and 1 at 3.44 Å)", "O10": "1 V at 1.71 Å, 1 Ba at 2.70 Å and 2 La at 2.92 Å", "O12": "1 V at 1.69 Å and 2 Ba at 2.55 and 3.03 Å", "O14 and O16": "1 V at 1.72 Å, 1 La at 2.45 to 2.57 Å and 2 Ba at 2.78 to 2.86 Å", "O15": "1 V at 1.72 Å, 2 La at 2.51 and 2.87 Å and 1 Ba at 2.72 Å"}, "shortest_distances_of_other_pairs_Å": {"La–V": 3.32, "Ba–V": 3.46, "Ba–Ba": 3.64, "V–V": 3.73, "Ba–La": 3.77}, "lowest_mixture_of_other_formulas": [{"formula": "Ba3V2O8", "space_group": "R-3m", "share_of_atoms": 0.684, "formation_energy_eV_per_atom": -3.145, "structure_is_from": "the Materials Project"}, {"formula": "LaVO4", "space_group": "I4_1/amd", "share_of_atoms": 0.316, "formation_energy_eV_per_atom": -3.287, "structure_is_from": "the Materials Project"}], "energy_above_that_mixture_meV_per_atom": 49}, "notes_on_the_results": {"notes": ["DFT reaches this structure both by itself and after a learned potential has taken the relaxation's first steps. No distortion of lower symmetry was looked for, except any that an order of spins or orbitals brings, so the crystal may be unstable against one.", "Through its 9 to 12 O, each Ba shares faces with 3 to 7 Ba and 0 to 3 La, edges with 0 to 6 Ba, 0 to 1 La and 3 to 6 V, and corners with 0 to 4 Ba, 0 to 4 La and 0 to 4 V. Through its 10 O, La1 shares faces with 4 Ba, edges with 1 Ba and 3 V, and corners with 2 Ba, 4 La and 4 V. Through its 10 O, La2 shares faces with 6 Ba, edges with 3 V, and corners with 2 Ba, 4 La and 4 V. Through its 4 O, each V shares edges with 2 to 5 Ba and 0 to 3 La, and corners with 1 to 5 Ba and 0 to 3 La.", "The LaVO₄ in the mixture lies 10 meV per atom below a measured form, which is in space group P2_1/c (COD 2300278).", "No moments survive from a start with parallel spins.", "Whether the band gap is direct is left open, since the calculated cell is nearly 3 copies of a smaller one, whose bands it folds together."]}, "run_times": {"relaxation_and_ground_state": ["The learned potential PET-OMat, first guess at the structure, which DFT may not use (38 atoms): 12 s on 4 vCPUs (Intel Xeon).", "r²SCAN single point, 3 runs (38 atoms): from 60 s to 75 s (both of those: 16 k-points, spin-polarised) on 4 vCPUs, summing to 3.4 min.", "r²SCAN relaxation, 2 runs (38 atoms): 62 s (10 k-points, 6 steps) and 63 s (16 k-points, 7 steps) on 4 vCPUs (Intel Xeon 6975P-C).", "r²SCAN single point with band energies (38 atoms, 16 k-points, bands at 64 k-points): 32 s on 16 vCPUs (AMD EPYC).", "r²SCAN single point with band energies (38 atoms, 16 k-points, bands at 35 k-points): 4 s on one H100 GPU.", "Together these used 31 vCPU-minutes and 4 s of an H100."]}}